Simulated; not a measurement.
{"formula": "VCo2Cu", "space_group": "Fm-3m", "property": "relaxed structure and formation energy", "method": {"name": "r²SCAN", "program": "dft", "known_error": "On magnetic metals in our tests, it missed measured formation enthalpies by 0.08 eV per atom and volumes by 2% on average. Its competing phases and elements may have used any of our builds. Put on one zero, their energies agreed within 0.13 meV per atom in nine of ten, but about one magnetic run in fifty ended in another state."}, "notes": ["A learned potential took the relaxation's first steps, and DFT finished it. No distortion of lower symmetry was looked for, except any that an order of spins or orbitals brings, so the crystal may be unstable against one.", "The hull is built from a list of measured and predicted phases of these elements, in the same method. Most of those were relaxed by a learned potential and then loosely by DFT, which in a few left the potential's cell as it was.", "In our tests the cohesive energies of 22 transition metals missed by 0.4 eV per atom on average, and a compound carries its elements' errors in proportion.", "The states at the Fermi level are averaged over about 0.1 eV.", "The formation energy is relative to bcc V, ferromagnetic fcc Co (lower in r²SCAN than its usual form) and fcc Cu.", "Our list of phases has no other structure of this formula, so none was compared.", "r²SCAN puts the magnetic metals Cr, Fe and Co too low in energy beside many of their compounds, so one that has been made can seem unstable, most of all where that element is among its competing phases. In our tests, the formation energies of CoSb, Co₂P, Zr₂Co, HfCo₂, FeGe, FeSi and Cr₃Si lay about 0.1 to 0.2 eV per atom above measured ones, but those of Pt's alloys with Cr or Fe (CrPt₃, FePt, FePt₃ and Fe₃Pt) lay about as far below.", "r²SCAN can give a metal moments that are too large, or that the real one lacks, and can choose the wrong order."], "caution": "Some of these results are doubtful; see the notes after them.", "values": {"formation_energy_eV_per_atom": -0.017, "energy_above_hull_meV_per_atom": 60, "cohesive_energy_eV_per_atom": 4.52, "band_gap_eV": 0.0, "states_at_fermi_level_per_eV_per_atom": 0.57, "unenhanced_sommerfeld_coefficient_mJ_per_K2_per_mol_of_atoms": 1.33, "density_g_per_cm3": 8.46, "volume_Å3_per_atom": 11.4, "magnetic_order": "antiferromagnetic", "kind_of_order_is_decided_in_this_method": true, "net_moment_μB_per_formula_unit": 0.0, "dimensions_of_bonding": 3, "is_polar": false, "nearest_neighbours_Å": {"Co–Cu": 2.46, "V–Co": 2.46}, "neighbours": {"V": "8 Co at 2.46 Å and 6 Cu at 2.84 Å", "Co": "4 V at 2.46 Å, 4 Cu at 2.46 Å and 6 Co at 2.84 Å", "Cu": "8 Co at 2.46 Å and 6 V at 2.84 Å"}, "lowest_mixture_of_other_formulas": [{"formula": "VCo", "space_group": "Pm-3m", "share_of_atoms": 0.5, "formation_energy_eV_per_atom": -0.155, "structure_is_from": "the Materials Project"}, {"formula": "Co", "share_of_atoms": 0.25}, {"formula": "Cu", "share_of_atoms": 0.25}], "energy_above_that_mixture_meV_per_atom": 60}, "structure": {"cell": {"a": 5.671}, "sites": [["V", "4a", 0, 0, 0], ["Co", "8c", 0.25, 0.25, 0.25], ["Cu", "4b", 0.5, 0.5, 0.5]], "relaxed_in": "r²SCAN", "before_relaxation": {"source": "a calculated one from the Alexandria database", "space_group": "Fm-3m", "cell": {"a": 5.658}, "sites": [["V", "4a", 0, 0, 0], ["Co", "8c", 0.25, 0.25, 0.25], ["Cu", "4b", 0.5, 0.5, 0.5]]}}, "notes_on_the_results": {"notes": ["The relaxed crystal is itself among the listed phases, one built by analogy with a form of VRh₂Cu.", "In its magnetic order, a distortion strains the crystal by up to 2.6%, which is averaged out in the structure that is given."]}, "run_times": {"relaxation_and_ground_state": ["The learned potential PET-OMat, first guess at the structure, which DFT may not use (4 atoms): 6 s on 4 vCPUs (AMD EPYC).", "r²SCAN single point (4 atoms, 6×6×6 k-mesh, spin-polarised): 13 s on 4 vCPUs (AMD EPYC).", "r²SCAN relaxation (4 atoms, 1,024 k-points, spin-polarised, 5 steps): 12 s on 4 vCPUs (AMD EPYC).", "r²SCAN relaxation, 4 runs (spin-polarised): from 7 s (4 atoms, 17×17×17 k-mesh, 5 steps) to 16 s (8 atoms, 490 k-points, 6 steps) on 16 vCPUs (AMD EPYC), summing to 50 s.", "r²SCAN single point, 11 runs: from 4 s (4 atoms, 9×9×9 k-mesh, light settings) to 29 s (8 atoms, 972 k-points, spin-polarised) on 4 vCPUs (AMD EPYC), summing to 2.4 min.", "r²SCAN single point with band energies (8 atoms, 972 k-points, bands at 233 k-points, spin-polarised): 19 s on 16 vCPUs (AMD EPYC).", "Together these used 30 vCPU-minutes."]}}